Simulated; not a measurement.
{"formula": "C13H13Cl4N2OSb", "space_group": "P-1", "property": "Mössbauer parameters", "of": {"nucleus": "121Sb"}, "method": {"name": "r²SCAN+rVV10", "program": "dft", "known_error": "In our tests its isomer shifts missed 16 measured ones by 0.5 mm/s on average, and its quadrupole couplings missed 83 measured ones of various elements, three of them Sb's, by 10% in the median."}, "notes": ["The parameters are for atoms at rest. Velocities are for the γ ray of 37.13 keV. The coupling is eQVzz, for the ground level's tabulated quadrupole moment Q of −543 mb (Stone, IAEA, INDC(NDS)-0833, 2021).", "The isomer shift is against InSb, from the density at the nucleus by a straight line that is fitted to the measured shifts of 16 sites. In our tests that line put InSb itself at +0.47 mm/s, and not at zero. How well it ranks similar crystals hasn't been tested.", "Spin–orbit coupling is left out, which can move the gradients at and beside Sb. In our tests it moved some heavy elements' by next to nothing, and Bi's in Bi₂Se₃ by over half.", "The remaining notes are on the crystal's structure and ground state.", "In a crystal of molecules, the gap in r²SCAN+rVV10 was typically 35 to 45% narrower than by G₀W₀ in our tests."], "structure": {"cell": {"a": 7.294, "b": 9.807, "c": 12.298, "alpha": 77.98, "beta": 72.33, "gamma": 74.4}, "sites": [["N", "2i", 0.0884, 0.1491, 0.1759], ["N", "2i", 0.1124, 0.1739, 0.9459], ["H", "2i", 0.014, 0.7594, 0.6748], ["H", "2i", 0.0066, 0.239, 0.1354], ["H", "2i", 0.0532, 0.2835, 0.7944], ["H", "2i", 0.1634, 0.0288, 0.4362], ["H", "2i", 0.1475, 0.5753, 0.0418], ["H", "2i", 0.1847, 0.4224, 0.9743], ["H", "2i", 0.2416, 0.5709, 0.8008], ["H", "2i", 0.2406, 0.0877, 0.6778], ["H", "2i", 0.3536, 0.8162, 0.3371], ["H", "2i", 0.3864, 0.5023, 0.9578], ["H", "2i", 0.4051, 0.8562, 0.7741], ["H", "2i", 0.467, 0.6994, 0.1598], ["H", "2i", 0.4862, 0.7158, 0.9521], ["Sb", "2i", 0.3127, 0.4254, 0.4389], ["C", "2i", 0.0746, 0.1464, 0.2867], ["C", "2i", 0.1275, 0.1833, 0.8349], ["C", "2i", 0.1715, 0.0273, 0.3472], ["C", "2i", 0.1926, 0.0382, 0.117], ["C", "2i", 0.2038, 0.0502, 0.9974], ["C", "2i", 0.2281, 0.5235, 0.9657], ["C", "2i", 0.2328, 0.0718, 0.7689], ["C", "2i", 0.2769, 0.9105, 0.2917], ["C", "2i", 0.2888, 0.9128, 0.175], ["C", "2i", 0.3118, 0.9311, 0.9396], ["C", "2i", 0.324, 0.9451, 0.8216], ["C", "2i", 0.395, 0.7951, 0.1135], ["C", "2i", 0.4052, 0.8043, 0.0001], ["O", "2i", 0.1814, 0.6194, 0.8688], ["Cl", "2i", 0.0312, 0.2964, 0.5364], ["Cl", "2i", 0.2863, 0.4215, 0.2454], ["Cl", "2i", 0.3697, 0.4427, 0.6642], ["Cl", "2i", 0.4524, 0.8025, 0.5563]], "relaxed_in": "r²SCAN+rVV10", "starting_structure": "a measured one from the Crystallography Open Database"}, "values": {"sites": {"Sb": {"isomer_shift_mm_per_s": -8.54, "quadrupole_coupling_mm_per_s": 5.86, "Vzz_1e21_V_per_m2": -13.4, "asymmetry": 0.2, "Vzz_axis": "at 41° to its shortest bond (to Cl)"}}}, "ground_state": {"method": "r²SCAN+rVV10", "program": "dft", "energy_above_hull_meV_per_atom": 178, "magnetic_order": "none"}, "notes_on_the_results": {"notes": ["By Löwdin's projections, Sb's valence shell holds 1.92 s and 1.99 p electrons, of which the p orbital along the axis of Vzz holds 0.73 electrons, and the two across it 0.63 each on average. These counts move charge from anions to cations, so they compare only between sites with like neighbours, and to about 0.03 electron. In our tests an imbalance of under 0.2 electron followed the gradient poorly. In a few test crystals an s electron was worth about −19 mm/s of shift, and a p electron +1.", "The remaining notes are on the crystal's structure and ground state.", "Its volume ends 6% smaller than in the measured structure from which it began. The calculation leaves out thermal and zero-point expansion."]}, "run_times": {"this_property": ["r²SCAN+rVV10 single point with electric field gradients (68 atoms, 56 k-points): 51 s on 16 vCPUs (Intel Xeon).", "r²SCAN+rVV10 single point (68 atoms, 56 k-points): 77 s on 16 vCPUs (Intel Xeon).", "Together these used 34 vCPU-minutes."]}}